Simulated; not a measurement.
{"formula": "LuCu2ScO2Se2", "space_group": "P4mm", "property": "refractive index and optical absorption", "method": {"name": "r²SCAN by independent particles, moved to HSE06's gap, without excitons, local fields, phonons or spin–orbit coupling", "program": "dft", "known_error": "In our tests on 54 crystals with direct gaps over 1.2 eV, it missed the refractive index measured below the gap by 3% on average, while Abbe numbers were about a quarter too high, and absorption near the edge was often only half the measured."}, "notes": ["r²SCAN puts lutetium's filled 4f level too high, so it may form the valence top here or mix into it, where a real crystal's doesn't.", "The onsets share the error of HSE06's gap. In our tests on 80 compounds of Cu or Ag, HSE06 missed the measured gap by 0.35 eV on average, and was usually too narrow.", "The remaining notes are on the crystal's structure and ground state.", "r²SCAN puts Cu's and Ag's filled d levels too high, so such a compound's gap is typically 0.6 to 1.1 eV too narrow, and can close."], "caution": "Some of these results are doubtful; see the notes after them.", "structure": {"cell": {"a": 3.741, "c": 8.732}, "sites": [["Lu", "1a", 0, 0, 0], ["Cu", "2c", 0.5, 0, 0.3781], ["Sc", "1b", 0.5, 0.5, 0.7607], ["O", "2c", 0.5, 0, 0.8695], ["Se", "1a", 0, 0, 0.565], ["Se", "1b", 0.5, 0.5, 0.1842]], "relaxed_in": "r²SCAN", "starting_structure": "a calculated one from the Open Quantum Materials Database"}, "values": {"refractive_index_at_long_wavelengths": 2.73, "electronic_permittivity": 7.47, "refractive_index_at_589_nm": 3.01, "refractive_index_at_589_nm_by_polarisation": {"across c": 3.06, "along c": 2.9}, "birefringence_at_long_wavelengths": 0.065, "birefringence_at_589_nm": 0.155, "abbe_number": null, "onset_of_direct_absorption_at_1_per_μm_eV": 2.35, "onset_above_band_gap_eV": 0.06, "onset_of_direct_absorption_at_10_per_μm_eV": 2.9, "direct_absorption_at_589_nm_per_μm": 0, "efficiency_of_an_ideal_solar_cell_0.5_μm_thick_by_direct_absorption_percent": 14.8}, "ground_state": {"method": "r²SCAN", "program": "dft", "energy_above_hull_meV_per_atom": 54, "magnetic_order": "none"}, "notes_on_the_results": {"notes": ["Every transition is moved up by 0.64 eV, which makes the least direct gap 2.31 eV, as in HSE06. That is also its band gap, to within 0.02 eV.", "The transition across r²SCAN's least direct gap, at Γ, is allowed: its Kane energy 2|p|²/m is 2.63 eV, as a mean over polarisations (3.9 across c and 0.00 along c). That is summed over the 2 transitions within about 0.03 eV of the lowest.", "Some polarisation reaches 1 per μm at 2.33 eV, and at 3.02 eV all of them do, a spread of 0.69 eV. By axis, it is first reached at 2.33 eV across c and 3.02 eV along c.", "Up to 9 eV, the mean ε₂, smoothed by 0.1 eV, has peaks of 5.6 at 3.2 eV, 6.6 at 3.9 eV, 10 at 4.8 eV and 11 at 6.8 eV.", "The mean index rises by 0.3187 from 656 to 486 nm, for an Abbe number of 6.3, which doesn't count, since the crystal absorbs at or near those wavelengths.", "Sunlight (AM1.5G) offers 9.1 mA/cm² above the band gap of 2.29 eV, of which a film 500 nm thick on a mirror, with no reflection at its front, absorbs 8.1. With only the radiative loss of a perfect absorber with that gap, a film's efficiency would be 14.8%.", "Spin–orbit coupling, which is left out, narrows the band gap by 0.08 eV, and may move the onsets by as much."]}, "run_times": {"this_property": ["HSE06 single point with band energies (8 atoms, 147 k-points, bands at 7 k-points): 25 s on 16 vCPUs (Intel Xeon).", "r²SCAN single point with independent-particle optics (8 atoms, 128 k-points, 96 bands, k·p interpolation between the k-points): 68 s on 4 vCPUs (Intel Xeon).", "r²SCAN single point with independent-particle optics (8 atoms, 128 k-points, 1 k-point for the optics, 23 empty bands): 27 s on 4 vCPUs (Intel Xeon).", "Together these used 13 vCPU-minutes."]}}